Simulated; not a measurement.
{"formula": "WNi4Pt", "space_group": "F-43m", "property": "orbital make-up of the electronic states", "method": {"name": "r²SCAN, with Löwdin's projections of the states", "program": "our DFT code", "known_error": "In our tests on 61 crystals, our DFT code and VASP agreed within 0.05 eV on a centre and 1 point on a share nine times in ten, but another choice of orbitals often changes a share by 10 to 60% of itself, and typically moves a centre by 0.1 eV, or by 0.3 for an early metal's d and 0.7 for a metal's p."}, "notes": ["Our DFT code projects the states on free atoms' orbitals, made orthogonal by Löwdin's method, and our own script averages over energy, so counts and shares are approximate.", "A shell's centre is the mean energy of the middle 80% of its filled states, over all its element's atoms, and its marks are the means around their 10% and 90% points. Its count includes its share of the bonds, so a formally empty shell has one too.", "Energies are from the Fermi level, and states are counted down to −12 eV, or −17 for W 5d. A shell may have gaps between its marks, so its centre is a mean and needn't be a level. Weight in a distant band can pull a mark far out, and the centre too.", "Densities of states are of both spins, and are converged to about 5%, except beside narrow peaks and in dips. Those at the Fermi level are averaged over about 0.1 eV, so beside a steep edge they take in its tail.", "The rest of the states lies in shells that aren't named, such as most elements' outer s, or in no orbital, as between the atoms. Most metals' empty p shells aren't projected on, so their neighbours' counts and shares take in part of that weight.", "These states are calculated without spin–orbit coupling, which would split Pt 5d and W 5d."], "caution": "The crystal's structure or ground state is in some doubt; see the notes after the results.", "values": {"filled_shells": {"W 5d": {"electrons_per_atom": 5.0, "centre_eV": -3.51, "lower_mark_eV": -6.1, "upper_mark_eV": -1.0}, "Ni 3d": {"electrons_per_atom": 8.8, "centre_eV": -2.37, "lower_mark_eV": -4.6, "upper_mark_eV": -0.7}, "Pt 5d": {"electrons_per_atom": 8.9, "centre_eV": -4.11, "lower_mark_eV": -6.1, "upper_mark_eV": -1.2}}, "states_at_the_fermi_level_per_eV_per_atom": 0.72, "mean_states_per_eV_per_atom_in_ranges_from_the_fermi_level": {"−1.5 to 0 eV": 1.64, "−0.3 to 0 eV": 0.63, "0 to 0.3 eV": 0.67, "0 to 1.5 eV": 0.86}, "shares_at_the_fermi_level_percent": {"Ni 3d": 68, "W 5d": 17, "Pt 5d": 6, "the rest": 10}, "states_at_the_fermi_level_per_eV_per_atom_of_its_element": {"W 5d": 0.72, "Ni 3d": 0.73, "Pt 5d": 0.24}}, "structure": {"cell": {"a": 6.569}, "sites": [["W", "4a", 0, 0, 0], ["Ni", "16e", 0.6251, 0.6251, 0.6251], ["Pt", "4c", 0.25, 0.25, 0.25]], "relaxed_in": "r²SCAN", "starting_structure": "a calculated one from the Alexandria database"}, "ground_state": {"method": "r²SCAN", "program": "our DFT code", "energy_above_hull_meV_per_atom": 22, "magnetic_order": "ferromagnetic"}, "notes_on_the_results": {"notes": ["Within 1.5 eV of the Fermi level the density of states, per eV and atom and averaged over about 0.1 eV, is highest (2.72) at −1.10 eV. It stays above half of that from −1.58 to −0.53 eV, which reaches beyond those 1.5 eV. Within 1.5 eV of the Fermi level it is lowest (0.36) at the upper end of that range.", "The remaining notes are on the crystal's structure and ground state.", "DFT often gives a metal weak moments that the real one lacks, so this one's may not be real."]}, "run_times": {"this_property": ["Our DFT code, r²SCAN single point with density of states (6 atoms, 9×9×9 k-mesh, 17×17×17 k-mesh for the density of states, spin-polarised): 64 s on 4 vCPUs (AMD EPYC)."]}}